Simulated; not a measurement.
{"formula": "Ni5S4", "space_group": "I-42m", "property": "magnetic ordering temperature, exchange couplings and magnons", "method": {"name": "r²SCAN linear response, with a classical Monte Carlo", "program": "The DFT code and UppASD 6.0.2"}, "notes": ["The spins are turned slightly, with all the electrons free to relax, and the energy is mapped on E = −Σ J e·e over pairs of unit vectors, so a positive J favours parallel spins.", "The Curie–Weiss temperature is much rougher than an ordering temperature, and can have the wrong sign where couplings compete.", "A coupling's neighbours are the number of such pairs that an atom of its first site has, on average.", "An element's sites are numbered as they come in the structure."], "caution": "Some of these results are doubtful; see the notes after them.", "values": {"curie_temperature_K": 72, "mean_field_temperature_K": 125, "curie_weiss_temperature_K": 124, "model_keeps_the_order": true, "magnon_bandwidth_meV": 230, "spin_wave_stiffness_meV_Å2": 254, "exchange_stiffness_pJ_per_m": 0.91, "mean_spins_with_what_they_induce_μB": {"Ni1": 0.64, "Ni2": 0.26}, "chief_couplings": [{"pair": "Ni1–Ni2", "distance_Å": 2.5, "neighbours": 4, "J_meV": 5.46}, {"pair": "Ni1–Ni2", "distance_Å": 5.59, "neighbours": 8, "J_meV": -0.28}, {"pair": "Ni1–Ni2", "distance_Å": 5.77, "neighbours": 8, "J_meV": -0.17}, {"pair": "Ni1–Ni2", "distance_Å": 7.5, "neighbours": 4, "J_meV": 0.85}, {"pair": "Ni2–Ni2", "distance_Å": 3.53, "neighbours": 4, "J_meV": -0.37}, {"pair": "Ni2–Ni2", "distance_Å": 5.0, "neighbours": 2, "J_meV": 0.97}, {"pair": "Ni2–Ni2", "distance_Å": 5.0, "neighbours": 2, "J_meV": 0.11}, {"pair": "Ni1–Ni1", "distance_Å": 5.0, "neighbours": 4, "J_meV": 6.08}, {"pair": "Ni1–Ni1", "distance_Å": 10.4, "neighbours": 2, "J_meV": 0.72}]}, "structure": {"cell": {"a": 4.998, "c": 10.398}, "sites": [["Ni", "2a", 0, 0, 0], ["Ni", "4c", 0, 0.5, 0], ["Ni", "4e", 0, 0, 0.2347], ["S", "8i", 0.2349, 0.2349, 0.3724]], "relaxed_in": "r²SCAN", "starting_structure": "a calculated one from the Alexandria database"}, "ground_state": {"method": "r²SCAN", "program": "dft", "energy_above_hull_meV_per_atom": 62, "magnetic_order": "ferromagnetic", "kind_of_order_is_decided_in_this_method": false}, "notes_on_the_results": {"notes": ["In this calculation it is a metal.", "All of one atom's couplings add up to: Ni1 +46.3, Ni2 +12.2 meV. The model fades them out between 12 and 24 Å, and each sum is of the faded ones, though the chief couplings are given whole.", "In the model this order is stable against every small turn, so no spiral, canting or other order lies lower.", "Moments this small change their size as they turn, which the model leaves out, so the temperatures may be wrong by a factor of two or more.", "The magnons are from linear spin-wave theory without anisotropy. Their stiffness is the geometric mean of three principal values that run from 120 to 370 meV Å². The higher magnons would be broadened by the electrons' spin flips. The model holds these small moments at a fixed size, so its magnons may be far off.", "The response is on a k-mesh of 864 points, with a smearing of 0.1 eV.", "A metal's distant couplings converge slowly. In our test on 142 metals of up to 16 atoms, by the force theorem, a k-mesh 1.5 times as fine, with the couplings faded out by 36 Å, changed the mean-field temperature by a median 1%. It changed those stiffnesses and magnon speeds that we would give as values by a median 3%, and one in ten by over 14%, and it reversed the order's stability against small turns in 9 of the metals.", "The remaining notes are on the crystal's structure and ground state.", "The magnetic order is undecided, since the lowest states are too close to rank with confidence. DFT often gives a metal weak moments that the real one lacks, so this one's may not be real."]}, "run_times": {"this_property": ["r²SCAN single point (9 atoms, 128 k-points, spin-polarised, light settings): 9 s on 4 vCPUs (AMD EPYC).", "r²SCAN single point with exchange couplings (9 atoms, 864 k-points, spin-polarised): 14 min on 8 vCPUs (Intel Xeon).", "UppASD, classical Heisenberg Monte Carlo temperature scan with the model's ground state and spin waves (3 spins and 2,048 couplings per cell, supercells of some thousands of spins): 3.5 min on 4 vCPUs (AMD EPYC).", "Together these used 2.1 vCPU-hours."]}}